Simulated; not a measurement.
{"formula": "Na2O2", "space_group": "P-62m", "property": "the cohesive energy", "method": {"name": "diffusion Monte Carlo on cohesion, starting from the crystal as relaxed in r²SCAN", "program": "QMCPACK 4.4.0; Quantum ESPRESSO 7.5", "as_run": ["QMCPACK calculated the energy by diffusion Monte Carlo, with the nodes of LDA's orbitals, for the structure that r²SCAN relaxed, and moved no atom."], "by_quantity": ["cohesive energy: diffusion Monte Carlo"], "in_general": "Fixed-node diffusion Monte Carlo on LDA's orbitals with ccECP pseudopotentials, extrapolated from two supercells and two time steps, without vibrations or spin–orbit coupling. In our tests this set-up missed twelve simple crystals' measurements without zero-point energy (Goldzak et al., 2022) by 0.05 eV per atom on average and 0.12 at most. r²SCAN's average was 0.06. This set-up missed some compounds of Ti or later groups' metals by up to 0.8. Quantum ESPRESSO gives the crystal's orbitals and size corrections, and QMCPACK its energy. The free atoms are QMCPACK's on PySCF's orbitals, or PySCF's alone for H, Li, Be, Na and Mg. Our own scripts extrapolate the energies.", "caveats": ["The error is that of the walks' statistics and of the extrapolation from two supercells to an endless crystal, with an allowance for the fixed nodes and the pseudopotentials. That allowance, 0.06 eV per atom, mostly cancels between two forms of one formula. But a run scatters by about 0.02, or about its statistical error where that is larger, and such scatter doesn't cancel."]}, "notes": ["QMCPACK calculated the energy by diffusion Monte Carlo, with the nodes of LDA's orbitals, for the structure that r²SCAN relaxed, and moved no atom.", "The error is that of the walks' statistics and of the extrapolation from two supercells to an endless crystal, with an allowance for the fixed nodes and the pseudopotentials. That allowance, 0.06 eV per atom, mostly cancels between two forms of one formula. But a run scatters by about 0.02, or about its statistical error where that is larger, and such scatter doesn't cancel. The statistical error is a chosen aim, which longer walks would lower."], "caution": "Some of these results are doubtful; see the notes after them.", "values": {"cohesive_energy_by_diffusion_Monte_Carlo_in_eV_per_atom": 3.1, "correction_by_diffusion_Monte_Carlo_to_the_cohesive_energy_in_eV_per_atom": null}, "structure": {"cell": {"a": 6.156, "c": 4.435}, "sites": [["Na", "3f", 0.2999, 0, 0], ["Na", "3g", 0.6343, 0, 0.5], ["O", "2e", 0, 0, 0.3289], ["O", "4h", "1/3", "2/3", 0.1732]], "relaxed_in": "r²SCAN", "starting_structure": "a measured one from the Crystallography Open Database"}, "notes_on_the_results": {"notes": ["Cohesive energy by diffusion Monte Carlo: 3.10 ± 0.07 eV per atom, from free atoms with the same pseudopotentials, without zero-point motion.", "r²SCAN itself gives 3.16 eV per atom. The difference, −0.06, doesn't count as a correction, since this set-up may have a larger error for such a compound.", "The walks were in supercells of 24 and 72 atoms at a time step of 0.025 Ha⁻¹, and in the smaller at 0.05 too. Their cohesive energies were first corrected in LDA, by +0.021 and +0.002 eV per atom for their k-points, and by −0.206 and −0.069 for their size, after Kwee, Zhang and Krakauer (2008). The extrapolation to an endless crystal then changes the larger's by +0.021, and that to no time step by −0.053. The walks' statistics alone give an error of 0.017. This set-up makes bonds among N, O and F atoms too weak, so the cohesive energy of Na₂O₂ may be up to 0.09 eV per atom too low, beyond its error."], "on_the_method": {"caveats": ["This set-up makes bonds among N, O and F atoms too weak, so the cohesive energy of Na₂O₂ may be up to 0.09 eV per atom too low, beyond its error."], "uncertainty_of_the_calculation": {"cohesive energy": "0.07 eV per atom"}}}, "run_times": {"this_calculation": ["Quantum ESPRESSO, LDA ground states without and with the KZK finite-size correction (12 atoms, 96 k-points, 420 Ry cutoff): 2.1 min on 16 vCPUs (Intel Xeon)."]}}